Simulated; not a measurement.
{"formula": "C24H22Br6N4O2Pt", "space_group": "P-1", "property": "effective masses", "method": {"name": "r²SCAN+rVV10 without spin–orbit coupling or phonons, as the bare bands' conductivity masses, averaged over each edge's carriers at 300 K", "program": "The DFT code and BoltzTraP2 26.3.1"}, "notes": ["A carrier's mass is the harmonic mean over directions.", "The distance to the next band is the least at one k-point, among the states within 0.1 eV of the edge.", "A density-of-states mass gives the effective density of states at 300 K, and can lie under the conductivity mass where a band isn't parabolic.", "Spin–orbit coupling on its heavy atoms can change the masses markedly.", "Values are capped at 50 mₑ. A heavier mass is only rough, and the interpolation's noise can make it far too light.", "Coordinates of k are in the reciprocal axes of the conventional cell.", "The remaining notes are on the crystal's structure and ground state.", "In a crystal of molecules, the gap in r²SCAN+rVV10 was typically 35 to 45% narrower than by G₀W₀ in our tests."], "values": {"electron_mass_mₑ": 3.1, "electron_masses_by_direction_mₑ": {"along b": 1.3, "at 9° from c": 5.3, "at 3° from the normal to the bc plane": "over 50"}, "electron_density_of_states_mass_mₑ": 5.4, "effective_density_of_conduction_states_at_300_K_per_cm3": 3.2e+20, "conduction_bottom_at": "Γ", "distance_to_the_next_conduction_band_eV": 0.02, "hole_mass_mₑ": 17, "hole_masses_by_direction_mₑ": {"at 16° from b": 13, "at 23° from the normal to the bc plane": 14, "at 21° from [1−11]": 41}, "hole_density_of_states_mass_mₑ": 13, "effective_density_of_valence_states_at_300_K_per_cm3": 1.1e+21, "valence_top_at": "near k = (0.6, 0.35, 0.43)", "distance_to_the_next_valence_band_eV": 0.0}, "structure": {"cell": {"a": 8.198, "b": 9.36, "c": 9.523, "alpha": 82.74, "beta": 72.39, "gamma": 76.35}, "sites": [["N", "2i", 0.3271, 0.2801, 0.4159], ["N", "2i", 0.4506, 0.26, 0.6616], ["H", "2i", 0.091, 0.6597, 0.2813], ["H", "2i", 0.11, 0.7707, 0.4971], ["H", "2i", 0.1443, 0.4336, 0.1457], ["H", "2i", 0.1968, 0.7418, 0.7283], ["H", "2i", 0.2517, -0.0295, 0.5713], ["H", "2i", 0.2911, 0.195, 0.2415], ["H", "2i", 0.3562, 0.0757, 0.4623], ["H", "2i", 0.3338, 0.5854, 0.904], ["H", "2i", 0.4196, 0.865, 0.1964], ["H", "2i", 0.4999, 0.1724, 0.5921], ["H", "2i", 0.4983, 0.6632, 0.0252], ["Pt", "1a", 0, 0, 0], ["C", "2i", 0.1571, 0.5537, 0.3186], ["C", "2i", 0.1877, 0.43, 0.2431], ["C", "2i", 0.1775, 0.6649, 0.5337], ["C", "2i", 0.2112, 0.542, 0.4471], ["C", "2i", 0.2256, 0.6498, 0.6601], ["C", "2i", 0.2719, 0.2951, 0.2966], ["C", "2i", 0.2985, 0.4014, 0.4904], ["C", "2i", 0.3153, 0.511, 0.7068], ["C", "2i", 0.3553, 0.3887, 0.6204], ["C", "2i", 0.368, 0.4916, 0.8367], ["C", "2i", 0.4592, 0.3568, 0.8758], ["C", "2i", 0.502, 0.2416, 0.7835], ["O", "2i", 0.3367, 0.9748, 0.4754], ["Br", "2i", 0.0392, 0.259, 0.9643], ["Br", "2i", 0.0516, 0.9807, 0.2467], ["Br", "2i", 0.3196, 0.9169, 0.8849]], "relaxed_in": "r²SCAN+rVV10", "starting_structure": "a measured one from the Crystallography Open Database"}, "ground_state": {"method": "r²SCAN+rVV10", "program": "dft", "energy_above_hull_meV_per_atom": 202, "magnetic_order": "none"}, "notes_on_the_results": {"notes": ["Electrons, whose edge lies at Γ: 1.31 mₑ along b, 5.34 at 9° from c and 60 at 3° from the normal to the bc plane, with a harmonic mean of 3.10. Their density-of-states mass, with all bands and valleys, is 5.41 mₑ. At the edge's own wavevector, the next band lies 0.06 eV higher. Among the states within 0.1 eV of the edge, that vertical distance falls to about 0.02 eV."], "on_the_method": {"known_error": "We have no test on crystals of molecules or on bands as narrow as its electrons' and holes', whose masses depend strongly on the functional, and whose real carriers often hop as small polarons."}}, "run_times": {"this_property": ["r²SCAN+rVV10 single point with band energies, 6 runs (59 atoms, 18 k-points): from 8 s (bands at 1 k-point) to 84 s (bands at 320 k-points) on 16 vCPUs (Intel Xeon), summing to 4.3 min.", "BoltzTraP2, band interpolation and Boltzmann transport (59 atoms, 13 bands, 565 irreducible k-points): 7 s on 4 vCPUs (AMD EPYC).", "Together these used 70 vCPU-minutes."]}}